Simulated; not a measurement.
{"formula": "NbVCo2Ge2", "space_group": "Pm", "property": "refractive index and optical absorption", "method": {"name": "r²SCAN by independent particles, moved to HSE06's gap, without excitons, local fields, phonons or spin–orbit coupling", "program": "dft", "known_error": "In our tests on 54 crystals with direct gaps over 1.2 eV, it missed the refractive index measured below the gap by 3% on average, while Abbe numbers were about a quarter too high, and absorption near the edge was often only half the measured."}, "notes": ["The onsets share the error of HSE06's gap. In our tests on eight compounds of Cr, Fe, Co or Ni without moments, HSE06's gap was always wider than the measured one, by 0.5 to 2.3 eV, about as much as it lay above plain r²SCAN's.", "Coordinates of k are in the reciprocal axes of the conventional cell.", "The remaining notes are on the crystal's structure and ground state.", "r²SCAN puts the magnetic metals Cr, Fe and Co too low in energy beside many of their compounds, so one that has been made can seem unstable, most of all where that element is among its competing phases.", "In an intermetallic compound, boride, carbide or silicide of a transition metal, the gap in r²SCAN can be too wide as well as too narrow."], "caution": "Some of these results are doubtful; see the notes after them.", "values": {"refractive_index_at_long_wavelengths": 4.42, "electronic_permittivity": 19.5, "refractive_index_at_589_nm": 6.02, "refractive_index_at_589_nm_by_polarisation": {"nearly perpendicular to the ab plane": 5.93, "at 6° from a": 6.05, "along b": 6.07}, "birefringence_at_long_wavelengths": 0.014, "birefringence_at_589_nm": 0.138, "abbe_number": null, "onset_of_direct_absorption_at_1_per_μm_eV": 2.06, "onset_above_band_gap_eV": 0.54, "onset_of_direct_absorption_at_10_per_μm_eV": 2.28, "direct_absorption_at_589_nm_per_μm": 1.4, "efficiency_of_an_ideal_solar_cell_0.5_μm_thick_by_direct_absorption_percent": 16.4}, "structure": {"cell": {"a": 7.884, "b": 3.943, "c": 11.825, "beta": 109.45}, "sites": [["Nb", "1a", 0, 0, 0], ["Nb", "1a", 0.2496, 0, 0.4972], ["Nb", "1a", 0.5022, 0, 0.0009], ["Nb", "1b", 0.1238, 0.5, 0.747], ["V", "1a", 0.7498, 0, 0.4989], ["V", "1b", 0.3763, 0.5, 0.251], ["V", "1b", 0.6264, 0.5, 0.7488], ["V", "1b", 0.8759, 0.5, 0.2503], ["Co", "1a", 0.0541, 0, 0.6192], ["Co", "1a", 0.3168, 0, 0.1299], ["Co", "1a", 0.5677, 0, 0.6243], ["Co", "1a", 0.8153, 0, 0.131], ["Co", "1b", 0.1865, 0.5, 0.3692], ["Co", "1b", 0.4427, 0.5, 0.8715], ["Co", "1b", 0.6865, 0.5, 0.3745], ["Co", "1b", 0.9309, 0.5, 0.872], ["Ge", "1a", 0.1257, 0, 0.2491], ["Ge", "1a", 0.3805, 0, 0.7473], ["Ge", "1a", 0.6276, 0, 0.2546], ["Ge", "1a", 0.8692, 0, 0.7465], ["Ge", "1b", 0.2523, 0.5, 0.0024], ["Ge", "1b", 0.5058, 0.5, 0.4993], ["Ge", "1b", 0.7518, 0.5, 0.0024], ["Ge", "1b", 0.9924, 0.5, 0.4937]], "relaxed_in": "r²SCAN", "starting_structure": "a calculated one from the Open Quantum Materials Database"}, "ground_state": {"method": "r²SCAN", "program": "dft", "energy_above_hull_meV_per_atom": 15, "magnetic_order": "none"}, "notes_on_the_results": {"notes": ["Every transition is moved up by 0.62 eV, which makes the least direct gap 1.65 eV, as in HSE06. The band gap in HSE06 is 1.52 eV, and without phonons nothing is absorbed between the two.", "The transition across r²SCAN's least direct gap, at the zone-boundary point k = (0, 0.5, 0.5), is forbidden or nearly so: its Kane energy 2|p|²/m is under 0.01 eV. The first transition at that point whose mean Kane energy is 1 eV or more lies 0.55 eV higher.", "Direct absorption that is under 1 per μm, but can still matter in a thick piece, begins at the least direct gap of 1.65 eV.", "The polarisations' onsets lie close together: their spread, from where one reaches 1 per μm to where all do, is 0.05 eV.", "Up to 9 eV, the mean ε₂, smoothed by 0.1 eV, has a peak of 44 at 2.9 eV.", "Light of 589 nm lies above the direct gap, so the index there is the real part of a complex one, which we haven't tested and which can change fast with the wavelength. The mean index rises by 1.7710 from 656 to 486 nm, for an Abbe number of 2.8, which doesn't count, since the crystal absorbs at or near those wavelengths.", "Sunlight (AM1.5G) offers 28.3 mA/cm² above the band gap of 1.52 eV, of which a film 500 nm thick on a mirror, with no reflection at its front, absorbs 14.8 by direct transitions. With only the radiative loss of a perfect absorber with that gap, a film's efficiency would be 16.4%."]}, "run_times": {"this_property": ["HSE06 single point with band energies (24 atoms, 48 k-points, bands at 5 k-points): 1.8 min on 16 vCPUs (AMD EPYC).", "r²SCAN single point with independent-particle optics (24 atoms, 48 k-points, 24-point k-mesh for the optics, 330 bands, k·p interpolation between the k-points): 7.6 min on 4 vCPUs (AMD EPYC).", "r²SCAN single point with independent-particle optics (24 atoms, 48 k-points, 1 k-point for the optics, 112 empty bands): 3.2 min on 4 vCPUs (AMD EPYC).", "Together these used 72 vCPU-minutes."]}}